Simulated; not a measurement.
{"formula": "MgAg5Au6", "space_group": "Cmmm", "property": "orbital make-up of the electronic states", "method": {"name": "r²SCAN, with Löwdin's projections of the states", "program": "our DFT code", "known_error": "In our tests on 61 crystals, our DFT code and VASP agreed within 0.05 eV on a centre and 1 point on a share nine times in ten, but another choice of orbitals often changes a share by 10 to 60% of itself, and typically moves a centre by 0.1 eV, or by 0.3 for an early metal's d and 0.7 for a metal's p."}, "notes": ["Our DFT code projects the states on free atoms' orbitals, made orthogonal by Löwdin's method, and our own script averages over energy, so counts and shares are approximate.", "A shell's centre is the mean energy of the middle 80% of its filled states, over all its element's atoms, and its marks are the means around their 10% and 90% points. Its count includes its share of the bonds, so a formally empty shell has one too.", "Energies are from the Fermi level, and states are counted down to −12 eV. A shell may have gaps between its marks, so its centre is a mean and needn't be a level. Weight in a distant band can pull a mark far out, and the centre too.", "Densities of states are of both spins, and are converged to about 5%, except beside narrow peaks and in dips. Those at the Fermi level are averaged over about 0.1 eV, so beside a steep edge they take in its tail.", "These states are calculated without spin–orbit coupling, which would split Au 5d."], "caution": "Some of these results are doubtful; see the notes after them.", "structure": {"cell": {"a": 4.102, "b": 12.383, "c": 8.189}, "sites": [["Mg", "2a", 0, 0, 0], ["Ag", "2d", 0, 0, 0.5], ["Ag", "4i", 0, 0.3322, 0], ["Ag", "4j", 0, 0.3341, 0.5], ["Au", "4l", 0, 0.5, 0.2426], ["Au", "8n", 0, 0.1653, 0.249]], "relaxed_in": "r²SCAN", "starting_structure": "a calculated one from the Alexandria database"}, "values": {"filled_shells": {"Ag 4d": {"electrons_per_atom": 9.9, "centre_eV": -4.73, "lower_mark_eV": -6.3, "upper_mark_eV": -3.1}, "Au 5d": {"electrons_per_atom": 9.8, "centre_eV": -4.5, "lower_mark_eV": -6.3, "upper_mark_eV": -2.8}}, "states_at_the_fermi_level_per_eV_per_atom": 0.27, "mean_states_per_eV_per_atom_in_ranges_from_the_fermi_level": {"−1.5 to 0 eV": 0.25, "−0.3 to 0 eV": 0.27, "0 to 0.3 eV": 0.27, "0 to 1.5 eV": 0.26}, "shares_at_the_fermi_level_percent": {"Au 5d": 15, "Ag 4d": 6, "the rest": 79}, "states_at_the_fermi_level_per_eV_per_atom_of_its_element": {"Ag 4d": 0.04, "Au 5d": 0.08}}, "ground_state": {"method": "r²SCAN", "program": "our DFT code", "energy_above_hull_meV_per_atom": 10, "magnetic_order": "none"}, "notes_on_the_results": {"notes": ["Within 1.5 eV of the Fermi level the density of states, per eV and atom and averaged over about 0.1 eV, is highest (0.27) at +0.10 eV. Within 1.5 eV of the Fermi level it is lowest (0.22) at −0.75 eV.", "The rest of the states lies in shells that aren't named, such as most elements' outer s, or in no orbital, as between the atoms. At the Fermi level it is so large that the named shells are a poor description. Most metals' empty p shells aren't projected on, so their neighbours' counts and shares take in part of that weight."]}, "run_times": {"this_property": ["Our DFT code, r²SCAN single point with density of states (12 atoms, 405 k-points, 2,312-point k-mesh for the density of states): 37 s on 16 vCPUs (AMD EPYC)."]}}